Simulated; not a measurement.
{"series": "Knocking atoms off bare amorphous HfO₂, then modified (O replaced by 2 Br: 3 in the cell, or 2.5 per nm²), along the normal", "what_changes": "the kicked atoms", "about": "These values are gathered from the members' own records, and the series may have further members that aren't given here. A pair of members is compared in the methods that have both. The methods disagree on it if two put it in opposite orders, each by more than any stated margin, and it's otherwise too close to tell if one is within that margin. Signs are counted likewise. A percentage is null where the mean size is within the margin. Agreement between methods doesn't show that they're right.", "quantities": [{"quantity": "the least kick that takes it off, in eV", "methods_and_checks": ["Molecular dynamics in r²SCAN in VASP, on few k-points, with each threshold found to within 3%. Where surfaces are compared, each has one site, chosen for its few bonds to the host, and beside a foreign atom if any is. It needn't be the easiest site. A group's atoms all get the same velocity, and the threshold for a recoil of just one of them could be quite different. A sample was searched again in other functionals. Three thresholds in r²SCAN were checked against electron-beam damage. A threshold's largest part is the energy to free an atom, which was checked by 24 elements' cohesive energies, without zero-point or spin–orbit terms. In r²SCAN those are a mean of 0.36 eV (6%) off, and the differences between elements 0.51 eV (25%), of which 94% have the right sign. The three thresholds meet the marks that were set beforehand, and those differences miss theirs, of 20%. Neither check has a surface of this sort, so it's unchecked."], "members": [{"member": "Hf from atom 63, with 7 bonds to Br and O", "note": "The search was stopped unfinished, for want of computing time. A kick of 23.91 eV took the Hf off, as HfBr₂O. The threshold may be much lower. It probably has to squeeze past another atom. Its own record lists doubts."}, {"member": "Hf from atom 81, with 7 bonds to Br and O", "note": "HfBr₄ leaves. Its own record lists doubts.", "r²SCAN": 11.9}, {"member": "HfBr from atom 81, with 7 bonds to Br, Hf and O", "note": "HfBr₄ leaves.", "r²SCAN": 19.9}, {"member": "HfBr₄ from atom 81, with 8 bonds to Hf and O", "note": "Its own record lists doubts.", "r²SCAN": 16.0}]}, {"quantity": "the frozen removal energy, in eV", "methods_and_checks": ["In VASP, on few k-points. The energy to take the kicked atoms far away with every atom frozen, theirs and the slab's, as single points on the r²SCAN structure. The slab and the free atoms are each neutral, and each the lowest that a few starting spins led to. The other methods start from r²SCAN's electronic states, and only rVV10 has long-range dispersion. Nothing relaxes, so it's more than a desorption energy. It can't be measured."], "members": [{"member": "Hf from atom 63, with 7 bonds to Br and O", "note": "Its own record lists doubts.", "r²SCAN": 21.29, "r²SCAN+rVV10": 21.6, "PBEsol": 21.35, "RPBE": 19.1, "HSE06": 21.33}, {"member": "Hf from atom 81, with 7 bonds to Br and O", "note": "Its own record lists doubts.", "r²SCAN": 21.56, "r²SCAN+rVV10": 21.87, "PBEsol": 21.36, "RPBE": 19.17, "HSE06": 21.87}, {"member": "HfBr from atom 81, with 7 bonds to Br, Hf and O", "r²SCAN": 18.46, "r²SCAN+rVV10": 18.95, "PBEsol": 18.32, "RPBE": 15.83, "HSE06": 18.5}, {"member": "HfBr₄ from atom 81, with 8 bonds to Hf and O", "note": "Its own record lists doubts.", "r²SCAN": 16.18, "r²SCAN+rVV10": 17.05, "PBEsol": 15.53, "RPBE": 12.64, "HSE06": 15.92}], "agreement": {"margin": 0.1, "all methods": {"on_each_member's_sign": {"agree": 4, "disagree": 0}, "on_each_pair's_order": {"agree": 5, "disagree": 0, "too_close_to_tell": 1}}, "r²SCAN+rVV10 against r²SCAN": {"on_each_member's_sign": {"agree": 4, "disagree": 0}, "on_each_pair's_order": {"agree": 6, "disagree": 0}, "mean_difference": 0.495, "mean_absolute_difference_as_percent_of_the_mean_size": 2.6, "mean_absolute_difference_in_changes_between_members_as_percent_of_their_mean_size": 9.8}, "PBEsol against r²SCAN": {"on_each_member's_sign": {"agree": 4, "disagree": 0}, "on_each_pair's_order": {"agree": 5, "disagree": 0, "too_close_to_tell": 1}, "mean_difference": -0.232, "mean_absolute_difference_as_percent_of_the_mean_size": 1.4, "mean_absolute_difference_in_changes_between_members_as_percent_of_their_mean_size": 11.5}, "RPBE against r²SCAN": {"on_each_member's_sign": {"agree": 4, "disagree": 0}, "on_each_pair's_order": {"agree": 5, "disagree": 0, "too_close_to_tell": 1}, "mean_difference": -2.69, "mean_absolute_difference_as_percent_of_the_mean_size": 13.9, "mean_absolute_difference_in_changes_between_members_as_percent_of_their_mean_size": 22.6}, "HSE06 against r²SCAN": {"on_each_member's_sign": {"agree": 4, "disagree": 0}, "on_each_pair's_order": {"agree": 6, "disagree": 0}, "mean_difference": 0.0325, "mean_absolute_difference_as_percent_of_the_mean_size": 0.8, "mean_absolute_difference_in_changes_between_members_as_percent_of_their_mean_size": 9.0}}}]}